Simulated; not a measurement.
{"formula": "YAlCO", "space_group": "P6_3mc", "property": "second-order optical susceptibility", "method": {"name": "r²SCAN perturbation theory to third order, for the electrons at low frequency with the ions held", "program": "The DFT code, with our own scripts for the figures over directions", "known_error": "In our tests on 17 crystals with gaps over 1.5 eV in r²SCAN, a main entry was typically 15% from the one measured with infrared light and at worst 3 times it, in NaNO₂, and small entries were far rougher."}, "notes": ["The response has local fields but no excitons, and keeps r²SCAN's own gap, which is about 1.8 eV on its k-mesh, though a mesh can miss the band edges.", "d is half of χ⁽²⁾, in Voigt's notation with x along a and z along c. Symmetry, and Kleinman's at low frequency, gives the entries that aren't listed, and all change sign in the inverted crystal.", "A powder's d is Kurtz and Perry's root mean square over orientations, which ignores phase matching. The largest d is a size, without its sign.", "The remaining notes are on the crystal's structure and ground state.", "The gap in r²SCAN is typically 20 to 30% too narrow, by our tests."], "values": {"powder_d_pm_per_V": 16.6, "largest_d_with_pump_and_harmonic_polarised_alike_pm_per_V": 30.1, "light_polarised_for_that_d": "along c", "d_pm_per_V": {"d33": -30.1, "d31": 15.3}, "refractive_indices_for_light_polarised": {"across c": 2.703, "along c": 2.359}, "miller_ratio_pm_per_V": 0.088}, "structure": {"cell": {"a": 3.44, "c": 10.445}, "sites": [["Y", "2b", "1/3", "2/3", 0], ["Al", "2a", 0, 0, 0.2208], ["C", "2b", "1/3", "2/3", 0.65], ["O", "2a", 0, 0, 0.3929]], "relaxed_in": "r²SCAN", "starting_structure": "a calculated one, made by putting other elements into a structure from the Materials Project or the Crystallography Open Database and relaxing it with the learned potential PET-OMat"}, "ground_state": {"method": "r²SCAN", "program": "dft", "energy_above_hull_meV_per_atom": 23, "magnetic_order": "none"}, "notes_on_the_results": {"notes": ["Miller's ratio is the powder's d over the cube of the mean linear susceptibility. The run bounds its own numerical error at 0.04 pm/V in an entry of d."]}, "run_times": {"this_property": ["r²SCAN DFPT Raman tensors and χ⁽²⁾ with their ground state (8 atoms, 147 k-points, 576-point k-mesh for the density and further k-points of its own for the field's response): 36 s on 16 vCPUs (AMD EPYC)."]}}